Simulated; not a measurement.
{"formula": "InAl4Sb5", "space_group": "Imm2", "property": "vacancy", "of": {"defect": "In vacancy", "charge": 0}, "method": {"name": "r²SCAN+rVV10 supercell, relaxed in a fixed cell", "program": "dft", "known_error": "In 25 pure metals the vacancy's energy was 0.3 eV from the measured one on average and up to 1.1 eV off, and five vacancies other than O's in compounds with a gap were 0.2 to 1.1 eV too low; no alloy or metallic compound was checked, and of magnetic compounds only two oxides, whose O vacancies were 0.3 and 0.9 eV too high."}, "notes": ["It is in a supercell of 60 atoms that repeats every 13.2 Å.", "In the compound the chemical potential of In is at most its element's, and wherever it is lower, the vacancy costs less by as much.", "This functional tends to spread holes that may really be localised, with a distortion and a deep level, and no starting structure was made to localise a single one.", "Only the neutral defect was calculated, though in a crystal with a gap a charged one may cost less.", "The values leave out spin–orbit coupling.", "The remaining notes are on the crystal's structure and ground state.", "The gap in r²SCAN+rVV10 is typically 20 to 30% too narrow, by our tests.", "With spin–orbit coupling a gap in r²SCAN+rVV10 is usually too narrow, so it needn't be nearer the real one than the gap without."], "caution": "Some of these results are doubtful; see the notes after them.", "structure": {"cell": {"a": 4.401, "b": 22.021, "c": 6.23}, "sites": [["In", "2a", 0, 0, 0], ["Al", "4d", 0, 0.2021, 0.0005], ["Al", "4d", 0, 0.3975, 0.9989], ["Sb", "2b", 0, 0.5, 0.2244], ["Sb", "4d", 0, 0.1053, 0.2564], ["Sb", "4d", 0, 0.3, 0.2548]], "relaxed_in": "r²SCAN+rVV10", "starting_structure": "a calculated one, made by putting other elements into a structure from the Materials Project or the Crystallography Open Database and relaxing it with the learned potential PET-OMat"}, "values": {"formation_energy_with_its_atom_put_in_its_element_eV": 2.82, "the_same_with_no_atom_moved_eV": 3.3, "element_as": "fcc In (space group Fm-3m)", "change_of_net_moment_muB": 1.0}, "ground_state": {"method": "r²SCAN+rVV10", "program": "dft", "energy_above_hull_meV_per_atom": 3, "magnetic_order": "none"}, "notes_on_the_results": {"notes": ["Relaxing moves the nearest atoms: 4 Sb by 0.29 to 0.45 Å inwards.", "The crystal's gap in r²SCAN+rVV10 is 1.28 eV, and the vacancy leaves 3.0 holes in the valence band or near it. Electrons or holes crowd the band of so small a cell, and an estimate of that, 0.11 eV, has been taken off the energy. Even so, the vacancy's energy can lie 0.5 eV from a lone one's.", "A learned potential (PET-OMat) gave DFT its first guess, and found no other low minimum by pushing the atoms around this vacancy. From the undistorted crystal, DFT reached the same energy. Five further starting structures for DFT had a new bond between two of the vacancy's anions, or one anion moved into the empty site. Those gave no clearly lower form. Also relaxed: the same site from a starting structure with an anion in the empty site, 0.75 eV higher (its largest move is Sb's 2.42 Å and its shortest new contact is Sb–Sb at 2.89 Å); the same site from a starting structure with an anion in the empty site, 0.89 eV higher (its largest move is Sb's 2.55 Å and its shortest new contact is Sb–Sb at 2.86 Å)."]}, "run_times": {"this_property": ["The learned potential PET-OMat, relaxations of a supercell with a vacancy (59 atoms, 1 defect position): 24 s on 16 vCPUs (Intel Xeon).", "r²SCAN+rVV10 relaxation in a fixed cell, 15 runs (4 k-points): from 28 s (60 atoms, 4 steps) to 2.5 min (59 atoms, spin-polarised, 12 steps) on 16 vCPUs (AMD EPYC), summing to 18 min.", "r²SCAN+rVV10 single point, 18 runs (59 atoms, spin-polarised): from 28 s to 2.5 min (both of those: 4 k-points) on 16 vCPUs (AMD EPYC), summing to 18 min.", "r²SCAN+rVV10 single point, 2 runs (10 atoms): 10 s (24 k-points) and 15 s (48 k-points) on 4 vCPUs (AMD EPYC).", "Together these used 9.8 vCPU-hours.", "Its runs, timed or not, include those on the perfect crystal, but not any shared ones behind its element's energy."]}}